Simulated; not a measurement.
{"formula": "Eu(BH4)3", "space_group": "Fm-3c", "property": "orbital make-up of the electronic states", "method": {"name": "r²SCAN, with Löwdin's projections of the states", "program": "our DFT code", "known_error": "In our tests on 61 crystals, our DFT code and VASP agreed within 0.05 eV on a centre and 1 point on a share nine times in ten, but another choice of orbitals often changes a share by 10 to 60% of itself, and typically moves a centre by 0.1 eV, or by 0.3 for an early metal's d and 0.7 for a metal's p."}, "notes": ["Our DFT code projects the states on free atoms' orbitals, made orthogonal by Löwdin's method, and our own script averages over energy, so counts and shares are approximate.", "A shell's centre is the mean energy of the middle 80% of its filled states, over all its element's atoms, and its marks are the means around their 10% and 90% points. Its count includes its share of the bonds, so a formally empty shell has one too.", "Energies are from the valence-band top, and states are counted down to −12 eV, or −17 for Eu 5d and B 2p. A shell may have gaps between its marks, so its centre is a mean and needn't be a level. Weight in a distant band can pull a mark far out, and the centre too.", "The shares of the highest filled and the lowest empty state are means over any states that are degenerate with them. Those within 0.3 eV can differ, since a flatter band nearby can outweigh that state.", "The rest of the states lies in shells that aren't named, such as most elements' outer s, or in no orbital, as between the atoms. Most metals' empty p shells aren't projected on, so their neighbours' counts and shares take in part of that weight.", "The d shell of Eu is wide enough to take in part of the neighbours' states, so its weight in the filled states can be too high.", "These states are calculated without spin–orbit coupling, which would split Eu 4f.", "The remaining notes are on the crystal's structure and ground state.", "r²SCAN puts Eu's filled 4f levels too high, which narrows the gap of a compound of divalent Eu or closes it, and its volume can be 5% too small. It also binds trivalent Eu too weakly, by about 0.6 eV for each Eu atom beyond its usual error, in our test against measurement.", "Beside the open 4f shell of trivalent Ce, Eu or Yb, the gap in r²SCAN usually opens at the 4f levels, and was 4 to 8 times too narrow in our tests on five oxides.", "r²SCAN can choose the wrong magnetic order, or give one to a crystal that really has none."], "caution": "The crystal's structure or ground state is in some doubt; see the notes after the results.", "structure": {"cell": {"a": 11.223}, "sites": [["Eu", "8b", 0, 0, 0], ["B", "24c", 0.25, 0, 0], ["H", "96i", 0, 0.0909, 0.1895]], "relaxed_in": "r²SCAN", "starting_structure": "a guess, made by putting other elements into another crystal's structure, and relaxing or resizing it with learned potentials"}, "values": {"filled_shells": {"Eu 5d": {"electrons_per_atom": 1.6, "centre_eV": -2.66, "lower_mark_eV": -6.6, "upper_mark_eV": -1.0}, "Eu 4f": {"electrons_per_atom": 6.2, "centre_eV": -1.01, "lower_mark_eV": -1.6, "upper_mark_eV": -0.2}, "B 2p": {"electrons_per_atom": 2.6, "centre_eV": -1.49, "lower_mark_eV": -2.3, "upper_mark_eV": -0.6}, "H 1s": {"electrons_per_atom": 0.9, "centre_eV": -2.58, "lower_mark_eV": -6.8, "upper_mark_eV": -0.7}}, "shares_within_0.3_eV_of_the_valence_band_top_percent": {"Eu 4f": 52, "H 1s": 24, "B 2p": 22, "Eu 5d": 1, "the rest": 1}, "shares_within_0.3_eV_of_the_conduction_band_bottom_percent": {"Eu 4f": 79, "H 1s": 10, "B 2p": 10, "the rest": 1}, "shares_of_the_highest_filled_state_percent": {"Eu 4f": 35, "H 1s": 33, "B 2p": 31, "the rest": 1}, "shares_of_the_lowest_empty_state_percent": {"Eu 4f": 83, "B 2p": 8, "H 1s": 8, "the rest": 1}}, "ground_state": {"method": "r²SCAN", "program": "our DFT code", "energy_above_hull_meV_per_atom": 77, "magnetic_order": "antiferromagnetic"}, "notes_on_the_results": {"notes": ["The remaining notes are on the crystal's structure and ground state.", "Its Eu has a moment of about 6 μB, which marks it as trivalent, or nearly so. The real trivalent ion has no moment in its ground state, since its orbital moment, which is left out here, cancels its spin. r²SCAN also puts its one empty majority-spin 4f level at or just above the Fermi level, which closes any real gap or makes it far too narrow.", "A distortion to a lower symmetry strains the crystal by up to 1.0% and shifts atoms by up to 0.06 Å, which is averaged out in the structure that is given."]}, "run_times": {"this_property": ["Our DFT code, r²SCAN single point with density of states, 2 runs (64 atoms, 8×8×8 k-mesh for the density of states, spin-polarised): 17 min (6×6×6 k-mesh) and 39 min (5×5×5 k-mesh) on 16 vCPUs (Intel Xeon)."]}}